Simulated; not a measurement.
{"film": "Ni", "face": "Ni(111)", "precursor": "NiCp2", "co_reactants": ["CH3CH2OH"], "abbreviations": {"CpH": "cyclopentadiene, C5H6", "Cp": "cyclopentadienyl, C5H5"}, "about": "A calculated cycle of thermal atomic layer deposition (ALD), in growth on one face of the film itself, so it says nothing of nucleation on another material. Its values are calculated, and use a measurement only where they say so. The precursor and the process may never have been tried, and volatility wasn't calculated. * marks an adsorbed species, (g) a gas and (s) a solid. Formulas show which atoms are joined, and no multiple bonds.", "caveat": "In rev-vdW-DF2's tests of this slab with Cl, CO and an adatom, a finer k-mesh than the energies' moved an energy of adsorption by up to 0.01 eV (0.8%), a wider cell (where the site was the same) by 0.007 eV (0.4%), and more held layers by 0.01 eV (0.6%), where the percentages are of those energies' mean size. r²SCAN+rVV10 makes the clean slab a stronger magnet than rev-vdW-DF2 does (0.81 μB an atom against 0.65), and can stand apart on it: counted from CH₄ and H₂, it puts a C atom 0.48 eV higher, against at most 0.13 on the pure metals without spin.", "series": ["Thermal ALD on Ni(111) with CH3CH2OH, in which the metal's precursor changes", "Thermal ALD on Ni(111) from NiCp2, in which the co-reactant changes", "Thermal ALD from NiCp2 and CH3CH2OH, in which the film or its face changes"], "conditions": "NiCp2 at 10 Pa for 2 s, then CH3CH2OH at 100 Pa for 10 s, each followed by 5 s in vacuum.", "method": {"slab": "The slab was cut from the crystal at rev-vdW-DF2's lattice (a = 3.497 Å), and is 6.1 Å thick, with its lowest 50% of atoms held. It's a magnet in rev-vdW-DF2, with up to 0.7 μB on an atom, and the learned potentials that proposed its structures take no spin.", "dft": "Plane-wave PAW DFT in our DFT code. Each adsorbed fragment and each step was calculated alone on a slab about 11 to 14 Å wide. Learned potentials proposed poses and paths, and rev-vdW-DF2 gave the structures and the adsorbates' harmonic vibrations. r²SCAN+rVV10, optB88-vdW and RPBE are single points on those. optB88-vdW is close kin to rev-vdW-DF2, so their agreement shows little. RPBE has no dispersion, and can leave a molecule unbound on those structures, which acts as a false barrier to its landing, so its kinetics means little for bulky precursors.", "network": "The steps were listed by rule: the loss of each ligand, the scissions of small fragments, chosen transfers of H and of ligands, and the ways to volatile products. A step outside that list may be faster. A metal complex or silane that any of our cycles doses is taken only in the pose in which it lands, even where a step makes it on the face. Some have a form that is lower by 0.2 to about 2 eV, so such a step can be far too slow. A larger ligand breaks down only by the one or two routes that a rough search with the learned potential PET-MAD found easiest, and takes H in one order. That choice matters: for one Ru precursor, adding other cycles' carbon fragments cut the growth 7 to 600 times, and the precursor's own deposition thousands of times.", "rates": "Harmonic transition-state theory, on the adsorbates' own modes less a saddle's lowest, with those under 50 cm⁻¹ raised to that, and ideal gases with their full entropy. There's no tunnelling, and equivalent paths count once. Diffusion and a molecule's landing in its adsorbed state are assumed to have no barrier. An atom joins or leaves a solid, with no barrier, as a bare adatom. On a flat face a lone one usually lies well above the solid, so the last ligand may leave more easily at a real step or island. A metal atom can also do so with one of the face's O, as at a kink, and in a further run with one halogen. Either can give etching, which may or may not be real. Where DFT's layers of a compound film's own elements, or of Al or Zn, gather into islands, atoms also pass straight between those and the solids, which can speed etching as well as growth, though a step's values are a lone adatom's. Other atoms first have to leave theirs.", "simulation": "Our own mean-field rate equations, with 15 sites a nm² and nothing fitted to measurements, ran from the clean face for up to 100 cycles. Residues can go on building up for thousands, so even a growth that isn't marked as still changing may later fall, or stop. By-products never return, one with a metal, Si or B but no C or H leaves no faster than its vapour pressure in that functional allows (where it isn't also a reactant, and the calculated solids and 100 Pa of O2 can make it up; RPBE's is often many powers of ten above the others', and can give false etching), and the face keeps its structure. In a cycle, residues stay on top and block the face, and a solid that their chemical potentials favour is only noted. The precursor was also run by itself, on the steps that all its cycles on this face share, and once more with its metal's carbides, nitrides, oxides and phosphides free to grow and one atomic layer of the film within reach. Any carbon of its own can also become graphite, with no barrier, in a third such run, and in no other. In those three its own O, and its N except on a nitride, are crowded as its other fragments are. No other solid has a surface of its own, so the model can miss the growth of an oxide that ends a real window. The cycles ended sooner only where they repeated exactly, or were very slow to integrate. Any others are marked as still changing if their deposit varied by over 5% plus 0.005 atoms a nm² in the last 30, unless they swing. A swing's mean can depend on the time steps. Bare foreign adatoms that are under 1e-20 a site name no solid, unless the face also holds islands of them, or bare carbon chains.", "crowding": "A fragment's binding weakens as in DFT's layers of it, or of one with the same two or more atoms other than H, and steeply beyond the densest, which a small cell can make too sharp for a large ligand. Any other, and NH3, is raised by the layer's spreading pressure times its van der Waals footprint, and if it's volatile by at most its binding. Any attraction in DFT's layers is left out, unless single atoms gather into islands. A gas with a calculated vapour pressure counts as volatile above 1e-4 Pa, a sharp switch that can itself start or stop the growth. Only this cycle's own layers lend their curves, so another cycle on this face may crowd the same fragment differently. A molecule that may lie on top of the layer takes almost no room, so one that evaporates slowly can pile up past a layer. A metal complex's saddle is raised as its reactants are, and any other by the mean of its two sides. There are no hydrogen bonds between unlike species, so NH3 and H2O are hindered too much. In 5678 of our rev-vdW-DF2 calculations of a fragment or a saddle in a layer of another, made after this rule was chosen, the mean rise was 0.52 eV, and 0.80 eV by this rule, whose mean error was 0.50 eV (77% of the rises' mean size). 40% of those layers were of O, CO, Cl or F, and 75% on pure metals. A full layer can jam, since a step's products need their whole size in it, which can give a false lack of growth. Growth can be very sensitive to those sizes: making one residue 7% smaller cut one cycle's a hundredfold, and giving fragments that differ only in H their own sizes, in place of one, moved some onsets by over 200 K, in several functionals alike. The model also assumes that H crowds only H, that bare metal atoms crowd only each other, that a co-reactant's own O, N, halogen, Si, B, Al or Zn species crowd only each other (but for O beside a halide or oxide precursor), and that all the rest crowd each other. In DFT's layers those groups do crowd each other. The assumption stands in for a real layer's defects and for reactions on top of it, so the groups' amounts can add up to more than a real face holds. One further run has a single group. Where a layer was calculated in two cells, and its lone fragment binds more strongly in the wider one than in the narrower, that gain is left out, as is any smaller repulsion."}, "checks_against_measurements": ["This model missed our pass mark against published processes (70% of each outcome right, and temperatures within 50 K, better than guessing their median and 75% in order). So did an earlier version, whose cases guided its changes. It ran at its own doses, on flat faces, and is fitted to no case, but wasn't built blind to any. Growth counted, self-limited or not, at any temperature that the paper tried, unless one foreign solid stayed favoured. The figures are rev-vdW-DF2's. Its new cases are too few for a pass. Of 6 processes that grew the metal, it grew it in 3, but all of those are just old cases with one more dose. In 6 that grew an oxide or a nitride, it grew no metal, but nothing else either. For 7 precursors, its temperatures of decomposition were a mean 219 K from the published ones (42% of the absolute temperature; +162 K with its sign), or 120 K (23%; +40 K) if their carbon can become graphite, against 85 K for guessing their median. Many of the published ones are only upper bounds, and one is disputed. On the old cases, which are no test of the changes, it grew the metal in 19 of the 24 that did (RPBE in 4, and rev-vdW-DF2 in 2 if every adsorbate crowds every other), and wrongly in 3 of the 11 that didn't. It was off by 78 K (16%; +58 K) in 18 lowest reported temperatures of growth, against 47 K for guessing, and by 267 K (50%; +255 K) in 8 of decomposition, or 126 K (24%; +37 K) with graphite, against 86 K. Temperatures outside 50 to 650 °C count as those ends, and without graphite 9 of the 15 precursors didn't decompose below 650 °C. Most of the processes that grew the metal burn the ligands of Ru, Rh or Ir, and none confirms the model's growth from a chloride, or of a silicide or an aluminide.", "The model also missed our pass mark on published processes for Co, Cu, Ni, Pt, W and four nitrides, with no silicide or aluminide among them. They were listed beforehand, but the model was then changed after runs on closely related cycles, and a few weren't calculated. In rev-vdW-DF2 it grew the metal in 13 of 15 that did (7 if every adsorbate crowds every other, and 4 in RPBE), though two of those were only a Cu precursor's own decomposition. The count stayed at 13 until more of nitrogen's steps were added, which made it 14, but that came after these results had been seen, so the gain is no test. It grew the metal in just 2 of 12 more that had been set aside as poorer tests. It grew a conducting nitride in 2 of 10 that did, and only from 450 °C. Of 28 that gave an oxide, another nitride or nothing, it wrongly grew the conductor in 11 (4 with that crowding), and nothing in 14. With O₂ or O₃ as the only co-reactant, all 12 processes of Co, Cu, Ni and W really gave oxides, but it gave the metal in 7. It was off by a mean 122 K (23% of the absolute temperature; +89 K with its sign) in 11 lowest reported temperatures of growth, most of all on the nitrides, against 79 K for guessing their median. In 11 temperatures of decomposition, many only bounds and none on Cu or Ni, it was off by 264 K (51%; +264 K), or 135 K (26%; +84 K) with graphite, against 66 K. Those figures count as 650 °C the 2 that didn't grow below that, and the 7 that didn't decompose (1 with graphite).", "Against the tabulated enthalpies of 26 whole reactions of 12 precursors (halides, carbonyls and RuO₄), for each molecule of precursor, the mean absolute error was 1.57 eV (47% of the mean size) in rev-vdW-DF2, 1.59 (47%) in r²SCAN+rVV10, 1.94 (57%) in optB88-vdW and 1.76 (52%) in RPBE. Every one was too far uphill in every method, so the methods' spread doesn't show this error. VASP repeated three of them in all but RPBE, and was a further 0.05 to 0.36 eV uphill (2% to 13% of the error). In rev-vdW-DF2, 93 differences between them of over 0.3 eV (5.1 on average) were 15% off, and 95% had the right sign. So rev-vdW-DF2 missed our pass mark (0.5 eV and 15%). For 3 that burn two precursors' ligands, the mean absolute error was 5.53 eV (8.9% of the mean size) in rev-vdW-DF2, 4.46 (7.1%) in r²SCAN+rVV10, 5.67 (9.1%) in optB88-vdW and 4.88 (7.8%) in RPBE. So rev-vdW-DF2 missed our pass mark (the same).", "Against 15 barriers of small molecules on Ru, Rh, Ir and NiAl, derived from measurements (three are those of functionals that match molecular beams, one of them RPBE), the mean absolute error was 0.41 eV (46% of the mean size) in rev-vdW-DF2, 0.50 (55%) in r²SCAN+rVV10, 0.35 (39%) in optB88-vdW and 0.16 (18%) in RPBE. On average rev-vdW-DF2 put the 7 from the gas 0.56 eV (77%) too low, the 5 splittings on the surface 0.29 eV (31%) too low and the 3 recombinations 0.28 eV (22%) too high. In rev-vdW-DF2, 29 differences between them of over 0.2 eV (0.87 on average) were 58% off, and 86% had the right sign. So rev-vdW-DF2 missed our pass mark (0.2 eV and 25%, with differences under 50% off and 85% right in sign). RPBE met it. Trends between faces are barely tested. No measured case had a halogen, a precursor or a large ligand, or was on Mo or a silicide.", "Against 9 binding energies of H, O and small molecules on Ru, Rh and Ir, derived from measurements, the mean absolute error was 0.33 eV (29% of the mean size) in rev-vdW-DF2, 0.49 (43%) in r²SCAN+rVV10, 0.33 (29%) in optB88-vdW and 0.29 (25%) in RPBE. In rev-vdW-DF2, all of them were too strong. RPBE's error is mostly that of NH₃ and two alkanes, which it binds too weakly or not at all. In rev-vdW-DF2, 7 differences between them of over 0.2 eV (0.61 on average) were 25% off, and 100% had the right sign. So rev-vdW-DF2 missed our pass mark (0.2 eV and 25%, with differences under 50% off and 85% right in sign). Trends between faces are barely tested. No measured case had a halogen, a precursor or a large ligand, or was on Mo or a compound."], "this_network": {"fragments": 78, "steps": {"with a saddle": 105, "with no saddle on their lowest proposed path": 1, "with an estimated top": 2}, "layers": 12}, "how_steps_are_given": "Each functional's list is the reaction energy and the barrier (electronic, in eV), and log10 of the rate constant per second at 200, 300 and 400 °C. All are for the bare face, and count from reactants that lie apart, so crowding changes them. A rate is the constant times each reactant's coverage, and a landing's is for one site at its dose's pressure. The bonds and the prefactor are rev-vdW-DF2's, and the prefactor goes with the electronic barrier at 300 °C. The lists of fastest steps rank only scissions, chosen transfers and desorption, and not additions or most other reverse steps, which may be faster.", "cycle": {"simulation": "rev-vdW-DF2's at 600 °C", "outcome": "self-limited growth, with solid C favoured", "its last cycle's balance for each Ni atom, to two figures, without traces but with side reactions, which an endless supply of gas can make huge": "NiCp2(g) + 3 CH3CH2OH(g) → Ni(s) + 1.1 CH2CHOH(g) + 1.9 CH3CHO(g) + 5 C2H2(g) + 3 H2(g)", "route": "One closed route along that cycle's net flows, for one unit of Ni. Others run beside it, so its net reaction needn't be the balance. On balance this route takes up no CH3CH2OH.", "net": {"reaction": "NiCp2(g) → Ni(s) + 5 C2H2(g)", "electronic energy, and free energy at 200, 300 and 400 °C with each gas at 1 bar, in eV": {"rev-vdW-DF2": [9.61, 5.98, 5.31, 4.64], "r²SCAN+rVV10": [10.49, 6.86, 6.19, 5.52], "optB88-vdW": [9.28, 5.66, 4.99, 4.31], "RPBE": [8.73, 5.1, 4.43, 3.76]}, "agreement": "The functionals agree on the sign at 300 °C, where they differ by up to 1.76 eV, or 34% of its mean size.", "by_other_methods": {"about": "Enthalpy at 298 K, partly from measurement. The gases and the solid's free atoms are in each method, in Gaussians, with rev-vdW-DF2's vibrations. The atoms condense by their elements' measured enthalpies of sublimation (CRC Handbook, 2000), and a compound forms from its elements in rev-vdW-DF2. It has no spin–orbit coupling, whose lowering of a heavy atom would put deposition further downhill. No rate or simulation uses it. Against the tabulated enthalpies of 12 reductions of gaseous halides and oxides by H₂, the mean absolute error was 0.46 eV (20% of the mean size) in ωB97M-V, 0.55 (23%) in ωB97M(2) and 0.35 (15%) in CCSD(T). So ωB97M-V missed our pass mark (0.5 eV and 15%). On the 26 reactions by which the slabs' methods were checked, the mean absolute error was 0.72 eV (21% of the mean size) in ωB97M-V, 0.85 (25%) in ωB97M(2) and 0.32 (9.4%) in CCSD(T). On the 3 that burn ligands, the mean absolute error was 1.68 eV (2.7% of the mean size) in ωB97M-V, 1.68 (2.7%) in ωB97M(2) and 0.32 (2.1%) in CCSD(T) (on the 1 that gave a value). No scored case had Rh or Ir. The double hybrid ωB97M(2) can break down on Ni and Co complexes: it gives 4.0 eV for Ni(CO)4 → Ni + 4 CO, over twice CCSD(T)'s 1.9. No scored case had Co.", "enthalpy_at_25_°C_eV": {"CCSD(T)": 8.99, "ωB97M-V": 8.74, "ωB97M(2)": 9.52}}}, "doses": [{"dose": "NiCp2", "sum": "NiCp2(g) → Ni(s) + 5 C2H2(g)", "steps": [{"step": "NiCp2(g) → NiCp2*", "rev-vdW-DF2": [-1.74, 0.0, 3.8, 3.7, 3.7], "r²SCAN+rVV10": [-1.64, 0.0, 3.8, 3.7, 3.7], "optB88-vdW": [-1.64, 0.0, 3.8, 3.7, 3.7], "RPBE": [0.05, 0.05, -1.2, -1.0, -0.8]}, {"step": "NiCp2* → Ni(cyclo[CCHCHCHCH])(Cp)* + H*", "rev-vdW-DF2": [-1.88, 0.82, 5.7, 7.0, 7.9], "r²SCAN+rVV10": [-1.97, 0.91, 4.8, 6.2, 7.3], "optB88-vdW": [-1.82, 0.93, 4.6, 6.1, 7.1], "RPBE": [-1.21, 1.05, 3.4, 5.0, 6.2], "bonds_at_the_saddle": "C–H 1.69 Å", "log10_prefactor": 14.2}, {"step": "Ni(cyclo[CCHCHCHCH])(Cp)* → Ni(Cp)* + cyclo[CCHCHCHCH]*", "note": "Its lowest proposed path only rose, with no saddle, so the barrier is a lower bound for that path.", "rev-vdW-DF2": [0.74, 0.83, 4.6, 6.0, 7.0], "r²SCAN+rVV10": [0.87, 0.87, 4.3, 5.7, 6.7], "optB88-vdW": [0.69, 0.88, 4.1, 5.6, 6.6], "RPBE": [0.42, 1.25, 0.1, 2.3, 3.8], "log10_prefactor": 13.3}, {"step": "Ni(Cp)* → Ni(cyclo[CCHCHCHCH])* + H*", "rev-vdW-DF2": [0.02, 0.58, 7.8, 8.6, 9.1], "r²SCAN+rVV10": [0.0, 0.69, 6.6, 7.6, 8.3], "optB88-vdW": [0.17, 0.74, 6.1, 7.2, 8.0], "RPBE": [0.82, 1.38, -0.7, 1.6, 3.2], "bonds_at_the_saddle": "C–H 1.77 Å", "log10_prefactor": 13.7}, {"step": "Ni(cyclo[CCHCHCHCH])* → Ni* + cyclo[CCHCHCHCH]*", "rev-vdW-DF2": [0.79, 0.81, 4.2, 5.7, 6.7], "r²SCAN+rVV10": [0.86, 0.86, 4.3, 5.7, 6.8], "optB88-vdW": [0.77, 0.79, 4.4, 5.9, 6.9], "RPBE": [0.7, 0.78, 4.5, 6.0, 7.0], "bonds_at_the_saddle": "Ni–C 3.09 Å", "log10_prefactor": 12.8}, {"step": "cyclo[CCHCHCHCH]* → CHCHCHCHC*", "times": "2", "rev-vdW-DF2": [-0.25, 0.58, 7.0, 8.0, 8.7], "r²SCAN+rVV10": [-0.37, 0.61, 6.7, 7.7, 8.5], "optB88-vdW": [-0.23, 0.65, 6.2, 7.4, 8.2], "RPBE": [-0.17, 0.7, 5.7, 6.9, 7.8], "bonds_at_the_saddle": "C–C 1.92 Å", "log10_prefactor": 13.1}, {"step": "CHCHCHCHC* → CHCCHCHC* + H*", "times": "2", "rev-vdW-DF2": [-0.28, 0.75, 6.7, 7.9, 8.8], "r²SCAN+rVV10": [-0.09, 0.98, 4.2, 5.9, 7.0], "optB88-vdW": [-0.24, 0.76, 6.6, 7.8, 8.6], "RPBE": [-0.29, 0.72, 7.0, 8.2, 9.0], "bonds_at_the_saddle": "C–H 1.52 Å", "log10_prefactor": 14.5}, {"step": "CHCCHCHC* → CCHCHC* + CH*", "times": "2", "rev-vdW-DF2": [0.39, 1.11, 1.4, 3.4, 4.8], "r²SCAN+rVV10": [0.41, 1.06, 1.9, 3.8, 5.2], "optB88-vdW": [0.43, 1.18, 0.7, 2.8, 4.3], "RPBE": [0.55, 1.32, -0.8, 1.6, 3.3], "bonds_at_the_saddle": "C–C 1.93 Å", "log10_prefactor": 13.2}, {"step": "CCHCHC* → 2 CHC*", "times": "2", "rev-vdW-DF2": [0.29, 1.38, -0.5, 2.0, 3.8], "r²SCAN+rVV10": [0.21, 1.32, 0.2, 2.5, 4.2], "optB88-vdW": [0.34, 1.45, -1.2, 1.4, 3.3], "RPBE": [0.37, 1.49, -1.6, 1.1, 3.0], "bonds_at_the_saddle": "C–C 1.98 Å", "log10_prefactor": 14.2}, {"step": "CH* → C* + H*", "rev-vdW-DF2": [0.43, 1.3, 0.7, 3.0, 4.5], "r²SCAN+rVV10": [0.42, 1.27, 1.0, 3.2, 4.7], "optB88-vdW": [0.48, 1.36, 0.1, 2.5, 4.1], "RPBE": [0.58, 1.43, -0.7, 1.8, 3.5], "bonds_at_the_saddle": "C–H 1.73 Å", "log10_prefactor": 14.4}, {"step": "CH* + C* → CHC*", "rev-vdW-DF2": [-0.44, 0.86, 4.0, 5.6, 6.8], "r²SCAN+rVV10": [-0.66, 0.85, 4.2, 5.8, 6.9], "optB88-vdW": [-0.42, 0.89, 3.8, 5.4, 6.6], "RPBE": [-0.5, 0.84, 4.2, 5.8, 6.9], "bonds_at_the_saddle": "C–C 1.96 Å", "log10_prefactor": 13.2}, {"step": "CHC* + H* → C2H2*", "times": "5", "rev-vdW-DF2": [-0.31, 0.82, 5.1, 6.6, 7.7], "r²SCAN+rVV10": [-0.29, 0.84, 4.9, 6.5, 7.6], "optB88-vdW": [-0.34, 0.83, 4.9, 6.5, 7.6], "RPBE": [-0.39, 0.85, 4.8, 6.3, 7.5], "bonds_at_the_saddle": "C–H 1.77 Å", "log10_prefactor": 13.8}, {"step": "C2H2* → C2H2(g)", "times": "5", "rev-vdW-DF2": [2.83, 2.83, -12.8, -7.6, -4.0], "r²SCAN+rVV10": [2.99, 2.99, -14.6, -9.1, -5.3], "optB88-vdW": [2.65, 2.65, -10.9, -6.1, -2.7], "RPBE": [1.99, 1.99, -3.9, -0.3, 2.2], "log10_prefactor": 17.2}, {"step": "Ni* → Ni(s)", "reaction_energy_eV": {"rev-vdW-DF2": -1.17, "r²SCAN+rVV10": -1.26, "optB88-vdW": -1.11, "RPBE": -1.05}}]}]}, "competing_reactions": {"fastest_steps_of_each_reactant_and_ligand": {"NiCp2*": [{"step": "NiCp2* → Ni(Cp)* + (Cp)*", "note": "Its top isn't a converged saddle, but is held where a learned potential's was.", "rev-vdW-DF2": [-1.81, 0.5, 7.1, 7.9, 8.4], "r²SCAN+rVV10": [-1.78, 0.47, 7.4, 8.1, 8.7], "optB88-vdW": [-1.85, 0.55, 6.5, 7.4, 8.0], "RPBE": [-1.52, 0.67, 5.3, 6.4, 7.2], "log10_prefactor": 12.2}, {"step": "NiCp2* → Ni(cyclo[CCHCHCHCH])(Cp)* + H*", "values": "as above"}, {"step": "NiCp2* + H* → Ni(Cp)* + CpH*", "note": "Its top isn't a converged saddle, but is held where a learned potential's was.", "rev-vdW-DF2": [-1.16, 5.4, 6.5, 7.3], "r²SCAN+rVV10": [-1.06, 0.61, 6.2, 7.2, 7.9], "optB88-vdW": [-1.27, 0.73, 4.9, 6.2, 7.0], "RPBE": [-1.0, 0.9, 3.1, 4.6, 5.7], "log10_prefactor": 12.5}, {"step": "NiCp2* → NiCp2(g)", "rev-vdW-DF2": [1.74, 1.74, -1.2, 2.0, 4.2], "r²SCAN+rVV10": [1.64, 1.64, 0.0, 2.9, 4.9], "optB88-vdW": [1.64, 1.64, -0.1, 2.9, 4.9], "RPBE": [-0.05, 0.0, 13.0, 13.1, 13.1], "log10_prefactor": 17.3}], "CH3CH2OH*": [{"step": "CH3CH2OH* → CH3CH2OH(g)", "rev-vdW-DF2": [0.65, 0.65, 9.9, 10.9, 11.6], "r²SCAN+rVV10": [0.83, 0.83, 8.0, 9.4, 10.3], "optB88-vdW": [0.73, 0.73, 9.1, 10.3, 11.1], "RPBE": [-0.07, 0.0, 13.0, 13.1, 13.1], "log10_prefactor": 16.7}, {"step": "CH3CH2OH* → CH3CHOH* + H*", "rev-vdW-DF2": [0.07, 0.77, 6.4, 7.5, 8.3], "r²SCAN+rVV10": [0.12, 0.95, 4.4, 5.9, 6.9], "optB88-vdW": [0.15, 0.87, 5.3, 6.6, 7.6], "RPBE": [0.38, 0.88, 5.2, 6.5, 7.5], "bonds_at_the_saddle": "C–H 1.60 Å", "log10_prefactor": 14.3}, {"step": "CH3CH2OH* → CH3CH2O* + H*", "rev-vdW-DF2": [-0.64, 0.85, 5.8, 7.0, 7.9], "r²SCAN+rVV10": [-0.87, 0.93, 5.0, 6.3, 7.3], "optB88-vdW": [-0.61, 0.89, 5.4, 6.7, 7.6], "RPBE": [-0.35, 0.97, 4.5, 6.0, 7.0], "bonds_at_the_saddle": "O–H 1.51 Å", "log10_prefactor": 14.5}], "(Cp)*": [{"step": "(Cp)* → CHCHCHCHCH*", "rev-vdW-DF2": [0.52, 0.9, 3.6, 5.2, 6.3], "r²SCAN+rVV10": [0.49, 0.91, 3.6, 5.1, 6.3], "optB88-vdW": [0.61, 0.97, 2.9, 4.6, 5.8], "RPBE": [0.7, 1.02, 2.4, 4.2, 5.4], "bonds_at_the_saddle": "C–C 2.04 Å", "log10_prefactor": 13.2}, {"step": "(Cp)* → cyclo[CCHCHCHCH]* + H*", "rev-vdW-DF2": [0.67, 1.19, 2.2, 4.2, 5.6], "r²SCAN+rVV10": [1.25, 1.6, 3.7, 5.1], "optB88-vdW": [0.72, 1.24, 1.6, 3.7, 5.2], "RPBE": [0.74, 1.28, 1.2, 3.4, 4.9], "bonds_at_the_saddle": "C–H 1.89 Å", "log10_prefactor": 14.7}]}, "the_precursor_alone": {"about": "One dose and purge of the precursor on the clean face at 400 °C, in rev-vdW-DF2's simulation.", "gases_given_off_less_taken_up_per_nm2": {"H2(g)": 4.8, "NiCp2(g)": -1.7, "C2H2(g)": 0.012}, "left_on_each_nm2": {"CCHCHC*": 1.9, "CCHCCHC*": 0.88, "CCHC*": 0.85, "CHCCHC*": 0.72}, "one_of_its_routes": "NiCp2(g) → Ni(s) + 2 CCHCCHC* + 3 H2(g)", "steps": [{"step": "NiCp2(g) → NiCp2*", "values": "as above"}, {"step": "NiCp2* → Ni(Cp)* + (Cp)*", "values": "as above"}, {"step": "Ni(Cp)* → Ni* + (Cp)*", "rev-vdW-DF2": [0.13, 0.41, 8.2, 8.8, 9.2], "r²SCAN+rVV10": [0.18, 0.49, 7.2, 8.0, 8.6], "optB88-vdW": [0.22, 0.5, 7.1, 7.9, 8.5], "RPBE": [0.79, 1.14, 0.3, 2.3, 3.7], "bonds_at_the_saddle": "Ni–C 2.63 Å", "log10_prefactor": 12.3}, {"step": "(Cp)* → CHCHCHCHCH*", "times": "2", "values": "as above"}, {"step": "CHCHCHCHCH* → CHCHCCHCH* + H*", "times": "2", "rev-vdW-DF2": [-0.2, 0.35, 10.6, 11.0, 11.4], "r²SCAN+rVV10": [-0.29, 0.24, 11.8, 12.1, 12.2], "optB88-vdW": [-0.19, 0.39, 10.2, 10.7, 11.1], "RPBE": [-0.16, 0.39, 10.1, 10.7, 11.1], "bonds_at_the_saddle": "C–H 1.65 Å", "log10_prefactor": 14.1}, {"step": "CHCHCCHCH* → CHCHCCHC* + H*", "times": "2", "rev-vdW-DF2": [0.1, 0.72, 6.6, 7.8, 8.6], "r²SCAN+rVV10": [0.14, 0.75, 6.3, 7.5, 8.4], "optB88-vdW": [0.15, 0.77, 6.0, 7.3, 8.2], "RPBE": [0.17, 0.8, 5.7, 7.0, 7.9], "bonds_at_the_saddle": "C–H 1.79 Å", "log10_prefactor": 14.1}, {"step": "CHCHCCHC* → CCHCCHC* + H*", "times": "2", "rev-vdW-DF2": [0.12, 0.75, 6.4, 7.6, 8.4], "r²SCAN+rVV10": [0.19, 0.8, 5.8, 7.1, 8.0], "optB88-vdW": [0.17, 0.81, 5.8, 7.1, 8.0], "RPBE": [0.2, 0.84, 5.4, 6.8, 7.8], "bonds_at_the_saddle": "C–H 1.80 Å", "log10_prefactor": 14.2}, {"step": "2 H* → H2*, with no saddle by assumption", "times": "3", "note": "Many starts of H2* fell apart as they relaxed on the learned potential PET-MAD, so the simulation lets it split and rejoin with no saddle, beside any path that has one. DFT didn't test that.", "reaction_energy_eV": {"rev-vdW-DF2": 0.82, "r²SCAN+rVV10": 0.85, "optB88-vdW": 0.79, "RPBE": 0.76}}, {"step": "H2* → H2(g)", "times": "3", "rev-vdW-DF2": [0.26, 0.26, 11.8, 12.2, 12.4], "r²SCAN+rVV10": [0.35, 0.35, 10.9, 11.4, 11.7], "optB88-vdW": [0.2, 0.2, 12.5, 12.7, 12.9], "RPBE": [0.0, 0.0, 13.0, 13.1, 13.1], "log10_prefactor": 14.4}, {"step": "Ni* → Ni(s)", "values": "as above"}]}, "by_thermodynamics": {"about": "Each reactant's most favourable overall reaction by itself or with the film, whatever its rate, among the calculated solids and this network's gases, by rev-vdW-DF2's free energy at 300 °C.", "NiCp2": {"reaction": "NiCp2(g) → Ni(s) + 15/2 C(s) + 5/2 CH4(g)", "electronic energy, and free energy at 200, 300 and 400 °C with each gas at 1 bar, in eV": {"rev-vdW-DF2": [-5.53, -6.18, -6.31, -6.42], "r²SCAN+rVV10": [-5.37, -6.02, -6.15, -6.26], "optB88-vdW": [-5.64, -6.3, -6.43, -6.54], "RPBE": [-4.35, -5.0, -5.13, -5.24]}, "agreement": "The functionals agree on the sign at 300 °C, where they differ by up to 1.30 eV, or 22% of its mean size."}, "CH3CH2OH": {"reaction": "CH3CH2OH(g) → 1/2 CO2(g) + 3/2 CH4(g)", "electronic energy, and free energy at 200, 300 and 400 °C with each gas at 1 bar, in eV": {"rev-vdW-DF2": [-1.36, -1.48, -1.6], "r²SCAN+rVV10": [-1.36, -1.48, -1.6], "optB88-vdW": [-0.71, -1.4, -1.52, -1.63], "RPBE": [-0.92, -1.61, -1.72, -1.84]}}}, "decomposition_in_the_gas": {"method": "Single points in Gaussian bases in our DFT code, on PBE0-D3(BJ) structures, for the single steps that a search with the learned potential OrbMol-v2 found likeliest. Saddles have transition-state theory's rates, and bonds that break without one a ceiling, from rejoining at every collision. The rates are for 10 Pa of the vapour in 100 Pa of N2, and are forward ones alone, so less is lost where the products rejoin. Surfaces, chains and routes of several steps aren't counted, and can be far faster. Against 5 measured rates of silanes' and aluminium alkyls' eliminations at high pressure, the rates were off by a mean factor of 18.1 in ωB97M-V, 19.8 in PBE0-D3(BJ) and 86.0 in r²SCAN-D4. As free-energy barriers, in ωB97M-V, 8 differences between them of over 0.2 eV (0.68 on average) were 29% off, and 100% had the right sign. So ωB97M-V missed our pass mark (tenfold, with differences under 50% off and 85% right in sign). No transition metal's rate was checked, nor the slowing at low pressure. These rates aren't in the simulation.", "NiCp2": {"fastest_at_400_°C": "NiCp2 → NiCp + Cp", "doubts": ["Some of these results are doubtful; see the notes after them."], "log10 of a ceiling on the calculated channels' forward rate per second at 200, 300 and 400 °C": {"ωB97M-V": [-16.3, -10.0, -5.5], "PBE0-D3(BJ)": [-17.3, -10.8, -6.2], "r²SCAN-D4": [-20.6, -13.5, -8.5], "ωB97M(2)": [-19.8, -12.8, -7.9], "CCSD(T)": [-20.6, -13.5, -8.5]}, "notes_on_the_results": {"doubts": ["ωB97M-V's energy of NiCp2 → NiCp + Cp is 38 kJ/mol below CCSD(T)'s 390 (both electronic), so the main value is unsure."]}}, "CH3CH2OH": {"fastest_at_400_°C": "CH3CH2OH → C2H4 + H2O", "log10 of the calculated channels' forward rate per second at 200, 300 and 400 °C": {"ωB97M-V": [-16.4, -11.2, -7.5], "PBE0-D3(BJ)": [-16.1, -10.9, -7.2], "r²SCAN-D4": [-14.7, -9.7, -6.2], "ωB97M(2)": [-16.9, -11.6, -7.8], "CCSD(T)": [-17.1, -11.8, -7.9]}}}}, "simulated_growth": {"about": "Simulated every 25 °C. Growth is the metal's atoms a nm² in the last cycle, and counts from 0.15. It's unlimited, as in chemical vapour deposition, if it's over 30 or if a dose of the precursor by itself still deposits over a quarter as much after 200 to 1,900 s of it, on the shared steps, which lack any traps or routes that this cycle's add. That deposit may then still be changing, by tenfold or more. What one reactant deposits otherwise is named at about that share, and etching is a net loss of the metal. Such rates assume an endless supply of gas. Self-limited growth needn't be saturated, since the cycle may clear the residues that stop a reactant by itself. A window is where growth is self-limited, the metal's share of the deposit is within 9 at.% of the film's, the precursor doesn't go on depositing with its residues, and no foreign solid is named. One is named only if it's favoured at the end of every dose (in unlimited growth, of the precursor's), among the elements and the incomplete set of compounds, nearly all binary, that were calculated. The face also has to hold over one atom a nm² of each of its foreign elements, even if only in whole ligands, so a solid may be favoured within a window too. Of several, the one that gains most for each of its atoms is named, though another may be more stable. Where the cycles swing, and no solid passes that test in all of them, one that passes it in over half of them is named. All four functionals put every checked deposition from a halide, a carbonyl or RuO4 too far uphill, by about half of its enthalpy's mean size, so a lack of growth, or etching, may be false even where they agree.", "doubt": "With no Hubbard U, rev-vdW-DF2 forms NiO from its elements with a static energy of -1.50 eV, 40% less in size than r²SCAN+rVV10's -2.51, so it may miss an oxide. The precursor's carbon has no sink in the model's main runs, so any that stays shuts the face, and limits the growth by assumption. A lack of deposition by the precursor alone, or a window's upper end, is therefore no sign that it's stable. In the other limit, if its carbon can also become graphite with no barrier, which may be too easy, the precursor alone first goes on depositing at 275 °C in rev-vdW-DF2. Only bare C atoms and chains become graphite, so any other fragments can jam the face, and delay that by over 100 K.", "rev-vdW-DF2": {"outcomes": {"50 to 575 °C": "no growth of Ni, with solid C favoured", "600 to 650 °C": "self-limited growth, with solid C favoured"}, "°C": [100, 150, 200, 250, 300, 350, 400], "Ni in a cycle": [0, 0, 0, 0, 0, 0, 0], "Ni from the precursor alone, with no sink for its carbon": [0, 0, 0, 0, 0, 0, 0], "Ni from the precursor alone, if its residues can form solids, and its carbon graphite, with no barrier": [0, 0, 0, 0, 2.0, 6.4, 100], "C left in broken ligands by its first dose": [15, 16, 16, 17, 17, 17, 17], "at_400_°C_where_the_cycles_give_no_growth": {"left_on_each_nm2": {"CCHC*": 1.6, "CCHCCHC*": 1.4, "CCHCHC*": 1.0, "CHCCHC*": 0.35}, "most_limiting_step": "C2H2* → C2H2(g), in the dose and purge of CH3CH2OH. Its barrier on the bare face is 2.83 eV. Made ten times faster both ways, it raises the growth a few cycles later from 0.0015 to 0.0026, the most of 23 tried that pile up no residue. Over the last 20 of 200 more cycles the mean growth is 0.0019 with that haste, and 0.0011 without."}}, "r²SCAN+rVV10": {"outcomes": {"50 to 650 °C": "no growth of Ni, with solid C favoured"}, "°C": [100, 150, 200, 250, 300, 350, 400], "Ni in a cycle": [0, 0, 0, 0, 0, 0, 0], "Ni from the precursor alone, with no sink for its carbon": [0.0055, 0, 0, 0, 0, 0, 0], "Ni from the precursor alone, if its residues can form solids, and its carbon graphite, with no barrier": [0.0056, 0, 0, 1.1, 3.1, 33, 460], "still_changing_in_the_last_cycle": "50 °C", "C left in broken ligands by its first dose": [13, 16, 17, 17, 17, 17, 17], "at_400_°C_where_the_cycles_give_no_growth": {"left_on_each_nm2": {"CCHCCHC*": 2.1, "CCHCHC*": 1.0, "CCHC*": 0.3, "CHCCHC*": 0.3}, "most_limiting_step": "C2H2* → C2H2(g), in the dose and purge of CH3CH2OH. Its barrier on the bare face is 2.99 eV. Made ten times faster both ways, it raises the growth a few cycles later from 0.0006 to 0.0012, the most of 15 tried that pile up no residue. Over the last 20 of 200 more cycles the mean growth is 0.0025 with that haste, and 0.0005 without."}}, "optB88-vdW": {"outcomes": {"50 to 550 °C": "no growth of Ni, with solid C favoured", "575 to 650 °C": "self-limited growth, with solid C favoured"}, "°C": [100, 150, 200, 250, 300, 350, 400], "Ni in a cycle": [0, 0, 0, 0, 0, 0, 0], "Ni from the precursor alone, with no sink for its carbon": [0, 0, 0, 0, 0, 0, 0], "Ni from the precursor alone, if its residues can form solids, and its carbon graphite, with no barrier": [0, 0, 0, 0, 1.9, 6.5, 92], "where_the_layer_swings_from_cycle_to_cycle_so_that_the_last_ones'_mean_is_given": "600 °C", "C left in broken ligands by its first dose": [14, 16, 16, 16, 16, 17, 17], "at_400_°C_where_the_cycles_give_no_growth": {"left_on_each_nm2": {"CCHCCHC*": 1.4, "CCHC*": 1.3, "CCHCHC*": 1.2, "CHCCHC*": 0.19}, "most_limiting_step": "CH3CH2OH* → CH3CH2O* + H*, in the dose and purge of CH3CH2OH. Its barrier on the bare face is 0.89 eV. Made ten times faster both ways, it raises the growth a few cycles later from 0.0027 to 0.0084, the most of 22 tried that pile up no residue. Over the last 20 of 200 more cycles the mean growth is 0.0078 with that haste, and 0.0027 without."}}, "RPBE": {"outcomes": {"50 to 650 °C": "no growth of Ni"}, "°C": [100, 150, 200, 250, 300, 350, 400], "Ni in a cycle": [0, 0, 0, 0, 0, 0, 0], "Ni from the precursor alone, with no sink for its carbon": [0, 0, 0, 0, 0, 0, 0], "Ni from the precursor alone, if its residues can form solids, and its carbon graphite, with no barrier": [0, 0, 0, 0, 0, 0, 0], "C left in broken ligands by its first dose": [0, 0, 0, 0, 0, 0, 0], "at_400_°C_where_the_cycles_give_no_growth": {"left_on_each_nm2": {}, "most_limiting_step": "NiCp2* → Ni(Cp)* + (Cp)*, in the dose and purge of NiCp2. Its barrier on the bare face is 0.67 eV. Made ten times faster both ways, it raises the growth a few cycles later from 6.3e-06 to 5.7e-05, the most of 30 tried that pile up no residue. Over the last 20 of 200 more cycles the mean growth is 5.6e-05 with that haste, and 6.3e-06 without."}}, "rev-vdW-DF2, if every adsorbate crowds every other": {"50 to 550 °C": "no growth of Ni, with solid C favoured", "575 to 600 °C": "self-limited growth, with solid C favoured", "625 to 650 °C": "no growth of Ni, with solid C favoured"}}, "one_simulated_cycle": {"about": "Cycle 40 of rev-vdW-DF2's simulation at 600 °C, on each nm². Only the largest amounts are given.", "doses": [{"dose": "NiCp2", "gases_given_off_less_taken_up": {"C2H2(g)": 0.43, "NiCp2(g)": -0.19, "H2(g)": 0.092}, "left_after_its_purge": {"C2*": 3.3, "CCHC*": 1.2, "C*": 0.21, "CCHCCHC*": 0.21}}, {"dose": "CH3CH2OH", "gases_given_off_less_taken_up": {"CH3CH2OH(g)": -0.57, "C2H2(g)": 0.52, "H2(g)": 0.47, "CH3CHO(g)": 0.36, "CH2CHOH(g)": 0.2}, "left_after_its_purge": {"C2*": 3.9, "C*": 0.22, "CCHCCHC*": 0.076}}]}, "simulated_window_up_to_400_°C": {"rev-vdW-DF2": "none", "r²SCAN+rVV10": "none", "optB88-vdW": "none", "RPBE": "none", "agreement": "No functional has one.", "rev-vdW-DF2, if every adsorbate crowds every other": "none"}}